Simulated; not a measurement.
{"formula": "Mg3MnS4", "space_group": "P-43m", "property": "electric field gradients and quadrupole couplings", "method": {"name": "r²SCAN", "program": "dft", "known_error": "In our tests on 74 crystals, none a known magnet or with a U, 83 quadrupole couplings lay typically 10% from the measured ones, but small ones can be far off, and in four salts with nearly degenerate d orbitals Fe's Mössbauer splittings were mostly 1.6 to 3 times too large."}, "notes": ["The gradients are for atoms at rest. Vzz is the tensor's principal value of largest size. A coupling is the size of eQVzz/h, for the isotope's tabulated quadrupole moment Q (Stone, IAEA, INDC(NDS)-0833, 2021).", "The remaining notes are on the crystal's structure and ground state.", "r²SCAN can choose the wrong magnetic order, or give one to a crystal that really has none."], "caution": "The crystal's structure or ground state is in some doubt; see the notes after the results.", "values": {"sites": {"Mg": {"Vzz_1e21_V_per_m2": 0.038, "asymmetry": 0.0, "Vzz_axis": "along ⟨100⟩", "isotope": "25Mg", "quadrupole_coupling_size_MHz": 0.182, "highest_NQR_line_MHz": 0.055}, "Mn": {"Vzz_1e21_V_per_m2": 0.011, "asymmetry": 0.0, "isotope": "55Mn", "quadrupole_coupling_size_MHz": 0.088, "highest_NQR_line_MHz": 0.026}, "S": {"Vzz_1e21_V_per_m2": 1.18, "asymmetry": 0.0, "isotope": "33S", "quadrupole_coupling_size_MHz": 1.98, "highest_NQR_line_MHz": 0.992}}}, "structure": {"cell": {"a": 5.645}, "sites": [["Mg", "3c", 0, 0.5, 0.5], ["Mn", "1a", 0, 0, 0], ["S", "4e", 0.2484, 0.2484, 0.2484]], "relaxed_in": "r²SCAN", "starting_structure": "a calculated one, made by putting other elements into a structure from the Materials Project or the Crystallography Open Database and relaxing it with the learned potential PET-OMat"}, "ground_state": {"method": "r²SCAN", "program": "dft", "energy_above_hull_meV_per_atom": 34, "magnetic_order": "antiferromagnetic"}, "notes_on_the_results": {"notes": ["Among the atoms of Mg, Vzz lies along 3 different directions.", "The gradients are those of the magnetic state, whose order, uneven filling of the orbitals or slight distortion can give a site a gradient or an asymmetry that the structure's symmetry forbids. Where it makes a site's atoms differ, the largest is given. Vzz runs from +0.036 to +0.038 at Mg. An NQR line leaves out the hyperfine field of that order, which would split it.", "The remaining notes are on the crystal's structure and ground state.", "Another structure of this formula, one from Alexandria in space group P2/c, lies 15 meV per atom below the crystal.", "Without a U, the gap in r²SCAN of a compound with moments on an open d shell can be several times too narrow."]}, "run_times": {"this_property": ["r²SCAN single point with electric field gradients (16 atoms, 128 k-points, spin-polarised): 15 s on 16 vCPUs (AMD EPYC)."]}}